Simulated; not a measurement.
{"formula": "RuGa2Al6", "space_group": "P-62m", "property": "relaxed structure and formation energy", "method": {"name": "r²SCAN", "program": "dft", "known_error": "On alloys and other crystals with few anions or none in our tests, it missed measured formation enthalpies by 0.05 eV per atom and volumes by 1.5% on average. Its competing phases and elements may have used any of our builds. Put on one zero, their energies agreed within 0.13 meV per atom in nine of ten, but about one magnetic run in fifty ended in another state."}, "notes": ["A learned potential took the relaxation's first steps, and DFT finished it. No distortion of lower symmetry was looked for, except any that an order of spins or orbitals brings, so the crystal may be unstable against one.", "The hull is built from a list of measured and predicted phases of these elements, in the same method. Most of those were relaxed by a learned potential and then loosely by DFT, which in a few left the potential's cell as it was.", "In our tests the cohesive energies of 22 transition metals missed by 0.4 eV per atom on average, and a compound carries its elements' errors in proportion.", "The states at the Fermi level are averaged over about 0.1 eV.", "A label such as Al1 counts that element's sites, in the structure's order.", "The formation energy is relative to hcp Ru, α-Ga and fcc Al.", "Our list of phases has no other structure of this formula, so none was compared."], "values": {"formation_energy_eV_per_atom": -0.201, "energy_above_hull_meV_per_atom": 68, "cohesive_energy_eV_per_atom": 3.93, "band_gap_eV": 0.0, "states_at_fermi_level_per_eV_per_atom": 0.22, "unenhanced_sommerfeld_coefficient_mJ_per_K2_per_mol_of_atoms": 0.53, "density_g_per_cm3": 4.7, "volume_Å3_per_atom": 15.81, "magnetic_order": "none", "dimensions_of_bonding": 3, "is_polar": false, "nearest_neighbours_Å": {"Ru–Al": 2.53, "Ga–Al": 2.6}, "neighbours": {"Ru": "9 Al (6 at 2.53 and 3 at 2.61 Å)", "Ga": "9 Al (3 at 2.60 and 6 at 2.78 Å) and 2 Ga at 3.26 Å", "Al1": "1 Ru at 2.61 Å, 4 Ga at 2.78 Å and 8 Al (4 at 2.86, 2 at 3.02 and 2 at 3.26 Å)", "Al2": "2 Ru at 2.53 Å, 2 Ga at 2.60 Å and 10 Al at 2.86 to 3.36 Å"}, "shortest_distances_of_other_pairs_Å": {"Ru–Ru": 3.26}, "lowest_mixture_of_other_formulas": [{"formula": "RuAl6", "space_group": "Cmcm", "share_of_atoms": 0.778, "formation_energy_eV_per_atom": -0.346, "structure_is_from": "the Materials Project"}, {"formula": "Ga", "share_of_atoms": 0.222}], "energy_above_that_mixture_meV_per_atom": 68}, "structure": {"cell": {"a": 7.096, "c": 3.263}, "sites": [["Ru", "1a", 0, 0, 0], ["Ga", "2d", "1/3", "2/3", 0.5], ["Al", "3f", 0.3683, 0, 0], ["Al", "3g", 0.7266, 0, 0.5]], "relaxed_in": "r²SCAN", "before_relaxation": {"source": "a calculated one from the Alexandria database", "space_group": "P-62m", "cell": {"a": 7.152, "c": 3.32}, "sites": [["Ru", "1a", 0, 0, 0], ["Ga", "2d", "1/3", "2/3", 0.5], ["Al", "3f", 0.3678, 0, 0], ["Al", "3g", 0.7289, 0, 0.5]]}}, "notes_on_the_results": {"notes": ["No lower state came from starting with parallel or opposed spins."]}, "run_times": {"relaxation_and_ground_state": ["The learned potential PET-MAD, first guess at the structure, which DFT may not use (9 atoms): 15 s on 4 vCPUs (AMD EPYC).", "r²SCAN single point, 9 runs: from 6 s (9 atoms, 275 k-points, light settings) to 26 s (18 atoms, 150 k-points, spin-polarised, light settings) on 4 vCPUs (Intel Xeon), summing to 2.6 min.", "r²SCAN single point, 2 runs (18 atoms, spin-polarised, light settings): 18 s (198 k-points) and 19 s (216 k-points) on 16 vCPUs (Intel Xeon).", "r²SCAN relaxation (9 atoms, 300 k-points, 7 steps): 35 s on 4 vCPUs (Intel Xeon).", "r²SCAN relaxation (9 atoms, 735 k-points, 5 steps): 12 s on 16 vCPUs (Intel Xeon).", "r²SCAN single point with band energies (9 atoms, 432 k-points, bands at 162 k-points): 10 s on 16 vCPUs (Intel Xeon).", "Together these used 29 vCPU-minutes."]}}